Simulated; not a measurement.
{"formula": "La2Ni4AuP3", "space_group": "P-4m2", "property": "relaxed structure and formation energy", "method": {"name": "r²SCAN", "program": "dft", "known_error": "On compounds other than oxides and halides in our tests, it missed measured formation enthalpies by 0.06 eV per atom and volumes by 1.6% on average. Its competing phases and elements may have used any of our builds. Put on one zero, their energies agreed within 0.13 meV per atom in nine of ten, but about one magnetic run in fifty ended in another state."}, "notes": ["A learned potential took the relaxation's first steps, and DFT finished it. No distortion of lower symmetry was looked for, except any that an order of spins or orbitals brings, so the crystal may be unstable against one.", "The values with spin–orbit coupling rest on a further run, with no atom moved. All the others leave it out.", "The hull is built from a list of measured and predicted phases of these elements, in the same method. Most of those were relaxed by a learned potential and then loosely by DFT, which in a few left the potential's cell as it was.", "In our tests the cohesive energies of 22 transition metals missed by 0.4 eV per atom on average, and a compound carries its elements' errors in proportion.", "The states at the Fermi level are averaged over about 0.1 eV.", "A label such as Ni1 counts that element's sites, in the structure's order.", "Our list of phases has no other structure of this formula, so none was compared."], "structure": {"cell": {"a": 4.125, "c": 9.491}, "sites": [["La", "2g", 0, 0.5, 0.2406], ["Ni", "1a", 0, 0, 0], ["Ni", "1b", 0.5, 0.5, 0], ["Ni", "2g", 0, 0.5, 0.6393], ["Au", "1c", 0.5, 0.5, 0.5], ["P", "1d", 0, 0, 0.5], ["P", "2g", 0, 0.5, 0.8773]], "relaxed_in": "r²SCAN", "before_relaxation": {"source": "a calculated one from the Alexandria database", "space_group": "P-4m2", "cell": {"a": 4.131, "c": 9.586}, "sites": [["La", "2g", 0, 0.5, 0.2408], ["Ni", "1a", 0, 0, 0], ["Ni", "1b", 0.5, 0.5, 0], ["Ni", "2g", 0, 0.5, 0.6428], ["Au", "1c", 0.5, 0.5, 0.5], ["P", "1d", 0, 0, 0.5], ["P", "2g", 0, 0.5, 0.8777]]}}, "values": {"formation_energy_eV_per_atom": -0.872, "energy_above_hull_meV_per_atom": 127, "cohesive_energy_eV_per_atom": 4.88, "band_gap_eV": 0.0, "states_at_fermi_level_per_eV_per_atom": 0.52, "unenhanced_sommerfeld_coefficient_mJ_per_K2_per_mol_of_atoms": 1.21, "density_g_per_cm3": 8.25, "volume_Å3_per_atom": 16.15, "magnetic_order": "none", "formation_energy_with_spin_orbit_eV_per_atom": -0.876, "band_gap_with_spin_orbit_eV": 0.0, "states_at_fermi_level_with_spin_orbit_per_eV_per_atom": 0.51, "dimensions_of_bonding": 3, "is_polar": false, "nearest_neighbours_Å": {"Ni–P": 2.26, "Ni–Au": 2.45, "La–Ni": 3.08}, "neighbours": {"La": "8 Ni (4 at 3.08 and 4 at 3.13 Å), 6 P (4 at 3.12 and 2 at 3.21 Å) and 2 Au at 3.21 Å [1 more P at 3.45 Å]", "Ni1 and Ni2": "4 P at 2.37 Å, 4 Ni at 2.92 Å and 4 La at 3.08 Å [NiP₄ tetrahedron, angles 104 to 121°]", "Ni3": "3 P (1 at 2.26 and 2 at 2.45 Å), 2 Au at 2.45 Å and 4 La at 3.13 Å", "Au": "4 Ni at 2.45 Å, 4 P at 2.92 Å and 4 La at 3.21 Å", "P1": "4 Ni at 2.45 Å, 4 Au at 2.92 Å and 4 La at 3.21 Å [distorted PNi₄Au₄La₄ cuboctahedron]", "P2": "5 Ni (1 at 2.26 and 4 at 2.37 Å) and 4 La at 3.12 Å"}, "lowest_mixture_of_other_formulas": [{"formula": "LaNi5P3", "space_group": "Cmcm", "share_of_atoms": 0.6, "formation_energy_eV_per_atom": -0.864, "structure_is_from": "the Materials Project"}, {"formula": "LaNiP", "space_group": "P6_3/mmc", "share_of_atoms": 0.2, "formation_energy_eV_per_atom": -1.277}, {"formula": "LaAu3", "space_group": "P2_1/m", "share_of_atoms": 0.133, "formation_energy_eV_per_atom": -0.774, "structure_is_from": "our own calculations"}, {"formula": "LaP", "space_group": "Fm-3m", "share_of_atoms": 0.067, "formation_energy_eV_per_atom": -1.823, "structure_is_from": "the Materials Project"}], "energy_above_that_mixture_meV_per_atom": 127}, "notes_on_the_results": {"notes": ["Through its 6 P, La shares faces with 2 La, edges with 2 La, 9 Ni and 2 Au, and corners with 8 La (La–P–La 126 to 138°), 10 Ni and 4 Au. Through their 4 P, Ni1 and Ni2 each share edges with 4 La and 4 Ni, and corners with 8 La and 8 Ni (Ni–P–Ni 119 to 121°). Through its 3 P, Ni3 shares edges with 5 La and 2 Au, and corners with 2 La, 10 Ni (Ni–P–Ni 107 to 119°) and 4 Au. Through its 4 P, Au shares edges with 4 La, 4 Ni and 4 Au, and corners with 8 La, 8 Ni and 4 Au (Au–P–Au 180°).", "The formation energy is relative to double hcp La, ferromagnetic fcc Ni, fcc Au and black P (measured enthalpies usually start from red P or else from white P, which lies higher).", "No lower state came from starting with parallel or opposed spins."]}, "run_times": {"relaxation_and_ground_state": ["The learned potential PET-OMat, first guess at the structure, which DFT may not use (10 atoms): 9 s on 4 vCPUs (AMD EPYC).", "r²SCAN single point, 12 runs: from 15 s (10 atoms, 196 k-points, light settings) to 94 s (20 atoms, 98 k-points, spin-polarised, light settings) on 4 vCPUs (Intel Xeon), summing to 8.0 min.", "r²SCAN single point (20 atoms, 108 k-points, spin-polarised, light settings): 17 s on 16 vCPUs (AMD EPYC).", "r²SCAN relaxation (10 atoms, 256 k-points, 5 steps): 9 s on 16 vCPUs (AMD EPYC).", "r²SCAN single point with band energies (10 atoms, 294 k-points, bands at 144 k-points): 10 s on 16 vCPUs (AMD EPYC).", "r²SCAN single point with density of states (10 atoms, 147 k-points, 1,176-point k-mesh for the density of states): 53 s on 4 vCPUs (Intel Xeon).", "r²SCAN+SOC single point with density of states (10 atoms, 147 k-points, 1,176-point k-mesh for the density of states): 23 s on 16 vCPUs (AMD EPYC).", "Together these used 52 vCPU-minutes."]}}